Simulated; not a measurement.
{"formula": "Pt2AuAl", "space_group": "P4/mmm", "property": "orbital make-up of the electronic states", "method": {"name": "r²SCAN, with Löwdin's projections of the states", "program": "our DFT code", "known_error": "In our tests on 61 crystals, our DFT code and VASP agreed within 0.05 eV on a centre and 1 point on a share nine times in ten, but another choice of orbitals often changes a share by 10 to 60% of itself, and typically moves a centre by 0.1 eV, or by 0.3 for an early metal's d and 0.7 for a metal's p."}, "notes": ["Our DFT code projects the states on free atoms' orbitals, made orthogonal by Löwdin's method, and our own script averages over energy, so counts and shares are approximate.", "A shell's centre is the mean energy of the middle 80% of its filled states, over all its element's atoms, and its marks are the means around their 10% and 90% points. Its count includes its share of the bonds, so a formally empty shell has one too.", "Energies are from the Fermi level, and states are counted down to −12 eV, or −17 for Al 3p. A shell may have gaps between its marks, so its centre is a mean and needn't be a level. Weight in a distant band can pull a mark far out, and the centre too.", "Densities of states are of both spins, and are converged to about 5%, except beside narrow peaks and in dips. Those at the Fermi level are averaged over about 0.1 eV, so beside a steep edge they take in its tail.", "The rest of the states lies in shells that aren't named, such as most elements' outer s, or in no orbital, as between the atoms. Most metals' empty p shells aren't projected on, so their neighbours' counts and shares take in part of that weight.", "These states are calculated without spin–orbit coupling, which would split Au 5d and Pt 5d."], "structure": {"cell": {"a": 2.884, "c": 7.361}, "sites": [["Pt", "2g", 0, 0, 0.2849], ["Au", "1c", 0.5, 0.5, 0], ["Al", "1d", 0.5, 0.5, 0.5]], "relaxed_in": "r²SCAN", "starting_structure": "a calculated one from the Alexandria database"}, "values": {"filled_shells": {"Pt 5d": {"electrons_per_atom": 9.1, "centre_eV": -3.6, "lower_mark_eV": -6.1, "upper_mark_eV": -1.4}, "Au 5d": {"electrons_per_atom": 9.7, "centre_eV": -4.08, "lower_mark_eV": -6.1, "upper_mark_eV": -1.7}, "Al 3p": {"electrons_per_atom": 2.2, "centre_eV": -5.24, "lower_mark_eV": -8.7, "upper_mark_eV": -1.2}}, "states_at_the_fermi_level_per_eV_per_atom": 0.24, "mean_states_per_eV_per_atom_in_ranges_from_the_fermi_level": {"−1.5 to 0 eV": 0.53, "−0.3 to 0 eV": 0.28, "0 to 0.3 eV": 0.23, "0 to 1.5 eV": 0.27}, "shares_at_the_fermi_level_percent": {"Pt 5d": 37, "Al 3p": 21, "Au 5d": 11, "the rest": 30}, "states_at_the_fermi_level_per_eV_per_atom_of_its_element": {"Pt 5d": 0.18, "Au 5d": 0.11, "Al 3p": 0.2}}, "ground_state": {"method": "r²SCAN", "program": "our DFT code", "energy_above_hull_meV_per_atom": 22, "magnetic_order": "none"}, "notes_on_the_results": {"notes": ["Within 1.5 eV of the Fermi level the density of states, per eV and atom and averaged over about 0.1 eV, is highest (1.42) at the lower end of that range. Within 1.5 eV of the Fermi level it is lowest (0.23) at +0.15 eV."]}, "run_times": {"this_property": ["Our DFT code, r²SCAN single point with density of states (4 atoms, 720 k-points, 4,761-point k-mesh for the density of states): 17 s on 4 vCPUs (AMD EPYC)."]}}